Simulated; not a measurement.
{"formula": "LiBa2ReO6", "space_group": "Fm-3m", "property": "band gap", "method": {"name": "HSE06, without phonons or spin–orbit coupling, but for the values that name the coupling", "program": "dft", "known_error": "In our tests on 25 oxides of early transition metals to which it gave 2 to 4 eV, HSE06 missed the measured gap, mostly an edge of absorption, by 0.4 eV on average, and was usually too wide."}, "notes": ["The change that spin–orbit coupling makes to the gap is from HSE06 made self-consistent with it."], "structure": {"cell": {"a": 8.123}, "sites": [["Li", "4a", 0, 0, 0], ["Ba", "8c", 0.25, 0.25, 0.25], ["Re", "4b", 0.5, 0.5, 0.5], ["O", "24e", 0.2685, 0, 0]], "relaxed_in": "r²SCAN", "starting_structure": "a calculated one from the Materials Project"}, "values": {"band_gap_eV": 3.25, "gap_type": "indirect", "valence_top_at": "Γ", "conduction_bottom_at": "X", "least_direct_gap_eV": 3.3, "least_direct_gap_at": "X", "band_gap_with_spin_orbit_eV": 3.22, "least_direct_gap_with_spin_orbit_eV": 3.27}, "ground_state": {"method": "r²SCAN", "program": "dft", "energy_above_hull_meV_per_atom": 0, "band_gap_eV": 2.31, "band_gap_with_spin_orbit_eV": 2.28, "magnetic_order": "none"}, "run_times": {"this_property": ["HSE06 single point (10 atoms, 4×4×4 k-mesh): 8 s on 16 vCPUs (AMD EPYC).", "HSE06 single point with band energies (10 atoms, 3×3×3 k-mesh, bands at 1 k-point): 7 s on 16 vCPUs (AMD EPYC).", "HSE06+SOC single point with band energies (10 atoms, 3×3×3 k-mesh, bands at 1 k-point): 45 s on 16 vCPUs (AMD EPYC).", "Together these used 16 vCPU-minutes."]}}